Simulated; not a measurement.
{"property": "XPS core-level shifts at a defect", "host": "β-Si₃N₄", "formula": "Si3N4", "space_group": "P6_3/m", "defect": "Ge on a site of Si next to O on a site of N", "symbol": "Ge_Si–O_N(+1)", "charge": 1, "series": ["Core-level shifts of Ge in β-Si₃N₄", "Core-level shifts of O in β-Si₃N₄", "Core-level shifts of the host's atoms around a guest on a site of Si next to O on a site of N in β-Si₃N₄"], "method": "Every value is calculated by DFT, and not measured, in the plane-wave PAW program VASP 6.6.1. The cell has 168 sites, on a lattice from r²SCAN in our DFT code, with one mean-value k-point, a cutoff of 410 eV, a finer grid for the density than usual and the PAW files Ge_d_GW, N, O and Si_GW. The start is the lowest state of this charge in an earlier search of many sites, shapes and spins, in r²SCAN and HSE06. Its relaxation is in the meta-GGA r²SCAN, as a closed shell. That state's bonds, charges and core levels are used to choose at most three atoms, within 5.5 Å of the defect. On that structure, r²SCAN, the screened hybrid HSE06 and the GGA PBEsol give each one's binding energy as the difference of two total energies (ΔSCF), without and with a whole core hole. Its electron leaves the cell, the valence electrons relax, and the atoms and the other core electrons are held. The hole has no spin, and there is no spin–orbit coupling. Such an energy holds a constant of the PAW file, so only its shift is given, from a reference in the same supercell. Our own code aligns each cell with the perfect one by its far atoms' core levels, and takes out the potential of a charged defect's images, as Kumagai and Oba's point charges (Phys. Rev. B 89, 195205) in the crystal's calculated static permittivity. Bader charges are from critic2, with the smooth valence density summed in the whole density's basins, so they can differ from all-electron ones. The warm-ups start from neutral atoms' density, which in a charged cell draws a harmless warning from VASP's mixer (BRMIX).", "definitions": "A positive shift is to a higher binding energy. It's that between two peaks of one sample, with one Fermi level, in the limit of few defects. A defect that moves the Fermi level also moves all the peaks together, which isn't counted. A charged defect's own potential is counted, with no screening by free carriers or by a nearby defect of the other sign. The initial-state part is from the Kohn–Sham core level in the ground state, and the screening part is the rest, which is negative where the electrons screen the hole better than at the reference. The final state is the one that an SCF with a closed shell reached, and there are no satellites, widths or intensities. Few atoms lie beside a dilute defect, so a shift doesn't show that its peak could be seen. A small v is a vacancy.", "lab_check": "This method missed its lab check, whose mark was a mean miss of 25%. On 36 shifts of a host's atom with one or two known bonds changed, r²SCAN's mean miss was 0.63 eV, or 56% of the measured shifts' mean size (59% in HSE06 and 52% in PBEsol). Of the 34 that were measured at 0.3 eV or more, it gave 33 the right sign and 1 almost no shift, but it gave the smaller shift of Si–H in silicon the wrong sign. All are lines of O, C, Si, Ge or As, so no metal's line was checked, and none was measured at a lone defect in a bulk crystal. They are of the same bond at a surface, at an interface or in a film, where its strain, screening and charge differ. Our shift was too large in 13 of the 14 where our defect was charged (mostly O–H), and too small in 15 of the 22 where it was neutral. On 6 shifts between two forms of a guest, mostly in heavily doped or implanted samples, r²SCAN's mean miss was 2.55 eV (89%), with every sign right. Most of that miss is from two shifts in SiO₂ between forms of opposite charge, which it made about 2.5 times too large.", "known_error": "In our tests in r²SCAN, a cell about twice as large moved 35 shifts at 16 charged defects by a mean 0.02 eV (1.5% of their mean size) and at most 0.08, and 12 shifts at 6 neutral ones by a mean 0.04 eV (6%) and at most 0.15, at a deep defect in silicon. A cutoff of 600 eV with harder PAW files for the light elements moved 20 shifts by a mean 0.01 eV (0.7%). Like atoms' core levels in the perfect cells differ by up to 0.04 eV, and mostly by under 0.01, so a shift of under 0.1 eV means little. Searching 61 defects again, with three times the random moves, found a lower state at 7 of their 183 stable charges (4%).", "lines": [{"line": "Ge 2p", "atom": "Ge1", "which": "the defect's own Ge", "neighbours_in_r²SCAN": "3 N at 1.79 Å and 1 O at 1.93 Å", "Bader_charge_in_r²SCAN_e": 2.21, "against": "the line of Ge_Si(0) in the same crystal", "shift_eV": {"r²SCAN": 1.27, "HSE06": 1.31, "PBEsol": 1.2}, "agreement_between_methods": "The three methods agree on the sign. They span 0.11 eV, or 9% of their mean size.", "parts_in_r²SCAN_eV": {"initial_state": 1.23, "screening": 0.04}, "alignment_and_images_included_in_r²SCAN_eV": 0.42, "reference_sites_in_r²SCAN": [{"neighbours": "4 N at 1.82 Å", "Bader_charge_e": 2.19}]}, {"line": "O 1s", "atom": "O2", "which": "the defect's own O", "neighbours_in_r²SCAN": "2 Si at 1.76 to 1.77 Å and 1 Ge at 1.93 Å", "Bader_charge_in_r²SCAN_e": -1.58, "against": "the line of O_N(+1) in the same crystal", "shift_eV": {"r²SCAN": -0.33, "HSE06": -0.3, "PBEsol": -0.3}, "agreement_between_methods": "The three methods agree on the sign. They span 0.03 eV, or 10% of their mean size.", "parts_in_r²SCAN_eV": {"initial_state": -0.2, "screening": -0.13}, "alignment_and_images_included_in_r²SCAN_eV": -0.02, "reference_sites_in_r²SCAN": [{"neighbours": "3 Si at 1.80 Å", "Bader_charge_e": -1.7}]}, {"line": "N 1s", "atom": "N5", "which": "the N whose bonds the defect changes most, or one of several such, which is on or near a site of its own, 1.8 Å from the nearest part of the defect", "neighbours_in_r²SCAN": "2 Si at 1.73 to 1.74 Å and 1 Ge at 1.79 Å", "Bader_charge_in_r²SCAN_e": -2.07, "against": "the line of N on the same kind of site in the perfect crystal", "shift_eV": {"r²SCAN": 0.76, "HSE06": 0.79, "PBEsol": 0.76}, "shift_from_the_mean_line_of_all_its_sites_eV": {"r²SCAN": 0.86, "HSE06": 0.89, "PBEsol": 0.85}, "agreement_between_methods": "The three methods agree on the sign. They span 0.03 eV, or 4% of their mean size.", "parts_in_r²SCAN_eV": {"initial_state": 0.92, "screening": -0.16}, "alignment_and_images_included_in_r²SCAN_eV": 0.4, "reference_sites_in_r²SCAN": [{"is_this_atom's": true, "share": 0.75, "neighbours": "3 Si at 1.73 to 1.74 Å", "Bader_charge_e": -2.33, "shift_from_the_mean_eV": 0.1}, {"share": 0.25, "neighbours": "3 Si at 1.73 Å", "Bader_charge_e": -2.33, "shift_from_the_mean_eV": -0.3}]}], "structure_in_r²SCAN": {"shape": "One Ge lies on a 4-fold site of Si, with 3 N at 1.79 Å and 1 O at 1.93 Å. One O lies on a 3-fold site of N, with 2 Si at 1.76 to 1.77 Å and 1 Ge at 1.93 Å. Those two atoms are 1.93 Å apart. The site of N that holds O is of kind 2 of 2, which has 3 Si at 1.73 Å in the perfect crystal.", "largest_force_eV_per_Å": 0.03, "triplet_above_the_closed_shell_at_this_structure_and_k_point_eV": 4.76, "nearest_and_most_shifted_atoms": {"columns": "atom, x, y and z (Å from the defect's middle), Bader charge (e), and initial-state shift (eV; Ge 2p, N 1s, O 1s and Si 2p) from its own site in the perfect crystal, or for one of the defect's own atoms from its reference", "rows": ["Ge1 -0.766 0.590 0.000 +2.21 +1.23", "O2 0.766 -0.590 0.000 -1.58 -0.20", "Si3 2.361 0.160 -0.001 +3.12 +1.20", "Si4 0.489 -2.334 0.002 +3.12 +1.19", "N5 -0.701 1.507 -1.538 -2.07 +0.92", "N6 -0.701 1.507 1.538 -2.07 +0.92", "N7 -2.121 -0.583 0.000 -2.08 +0.93", "N8 2.078 -2.949 0.002 -2.33 +0.67", "N9 2.050 1.845 -0.001 -2.33 +0.81", "N10 3.116 -0.317 1.454 -2.33 +0.66", "N11 3.116 -0.317 -1.456 -2.33 +0.66", "N12 -0.330 -2.730 -1.446 -2.33 +0.69", "N13 -0.330 -2.730 1.449 -2.33 +0.68", "N14 0.687 -0.529 2.868 -2.33 +0.57", "N15 0.687 -0.529 -2.869 -2.33 +0.58", "Si16 -0.699 0.506 2.948 +3.12 +0.44"]}, "references": {"Ge_Si(0)": "One Ge lies on a 4-fold site of Si, with 4 N at 1.82 Å.", "O_N(+1)": "One O lies on a 3-fold site of N, with 3 Si at 1.80 Å. The site of N that holds O is of kind 2 of 2, which has 3 Si at 1.73 Å in the perfect crystal."}, "primitive_cell_Å": ["0.0000 0.0000 -2.9061", "3.8027 -6.5865 0.0000", "-7.6055 0.0000 0.0000"], "supercell_matrix": [[0, 2, 1], [0, 1, -1], [-4, -1, 0]], "nearest_image_Å": 13.2}, "run_times": ["r²SCAN relaxation in VASP, with core levels and a triplet's single point, 3 runs (168 atoms): 373 to 652 s each on 16 vCPUs (AMD EPYC).", "r²SCAN relaxation of the perfect cell in VASP, with core levels (168 atoms): 312 s on 16 vCPUs (AMD EPYC).", "r²SCAN single point in VASP, and its Bader charges in critic2, 4 runs (168 atoms): 340 to 553 s each on 16 vCPUs (AMD EPYC, Intel Xeon).", "r²SCAN single points without a core hole and with each, in VASP, from a semilocal warm-up, 4 runs (168 atoms): 261 to 1,033 s each on 16 vCPUs (AMD EPYC, Intel Xeon).", "HSE06 single point without a core hole, in VASP, from a semilocal warm-up, 4 runs (168 atoms): 606 to 1,122 s each on 16 vCPUs (AMD EPYC, Intel Xeon).", "HSE06 single point with a core hole, in VASP, from a semilocal warm-up, 7 runs (168 atoms): 712 to 1,192 s each on 16 vCPUs (AMD EPYC, Intel Xeon).", "PBEsol single points without a core hole and with each, in VASP, from a semilocal warm-up, 4 runs (168 atoms): 220 to 789 s each on 16 vCPUs (AMD EPYC, Intel Xeon).", "PBEsol single point without a core hole, in VASP, from a semilocal warm-up (168 atoms): 283 s on 16 vCPUs (AMD EPYC)."]}